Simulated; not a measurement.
{"formula": "Sc2Mg3Au2Zn", "space_group": "P-4m2", "property": "optical response and colour of a metal", "method": {"name": "r²SCAN", "program": "dft", "known_error": "In our tests on 21 metals, its reflectance near 633 nm missed the measured one by 4 percentage points in the median, but by 19 to 28 in copper, TiN and AuAl₂, and in an earlier test by 38 in VN."}, "notes": ["The spectrum is that of independent particles, without local fields or spin–orbit coupling. The free electrons' damping isn't calculated, but taken as 0.1 eV. The transitions between bands are smeared by 0.1 eV, and their lifetimes, which would smooth peaks and dips, are left out.", "A reflectance is a flat surface's at normal incidence, and the colour is that of its mirror reflection in daylight. They and ε are means over polarisations. The film is free-standing and has that mean ε, and the sunlight is AM1.5G. The sphere is far smaller than the wavelength, and a value for a range is a mean over photon energy. The dip is the lowest clear local minimum from 390 to 750 nm, and its place is only rough.", "r²SCAN puts the filled d bands of Au too high, so any transitions from them begin too low, in a true metal by some tenths of an eV.", "The lowest plasmon is taken as the first energy at which ε₁ rises through zero with an ε₂ under 2, or under 5 if that zero is sharp. The strongest peak of energy loss can lie far higher. Over 8 eV ε₁ often grazes zero, so the plasmon can be many eV wide, and another zero could have counted. Its energy hasn't been tested against measurement."], "values": {"unscreened_plasma_energy_of_free_electrons_eV": 4.13, "least_unscreened_plasma_energy_over_polarisations_eV": 3.74, "polarisation_of_plasmon_and_onset": "across c", "lowest_plasmon_eV": 12.25, "interband_onset_eV": null, "reflectance_percent": {"450 nm": 38, "550 nm": 43, "633 nm": 52, "650 nm": 53}, "permittivity_at_633_nm": {"ε1": -3.7, "ε2": 11}, "dip_in_reflectance": {"wavelength_nm": 480, "reflectance_percent": 38}, "interband_ε2": {"0.5 eV": 36, "0.75 eV": 62, "1 eV": 45, "1.25 eV": 29, "1.5 eV": 18, "2 eV": 11, "3 eV": 12, "5 eV": 8.8}, "plasmonic_quality_−ε1/ε2_at_633_nm": 0.33, "colour_CIELAB": {"L*": 72, "a*": 6, "b*": 7, "C*": 9}, "sunlight_absorbed_by_an_opaque_piece_percent": 42, "daylight_through_a_10_nm_film_percent": 41, "width_of_hyperbolic_range_eV": 0.0, "absorption_of_a_small_sphere_in_water_um2_per_um3": {"400 to 700 nm": 21, "700 to 1350 nm": 5.8}, "mean_interband_ε2_from_800_to_2500_nm": 40}, "structure": {"cell": {"a": 4.69, "c": 6.752}, "sites": [["Sc", "2g", 0, 0.5, 0.2637], ["Mg", "1a", 0, 0, 0], ["Mg", "2g", 0, 0.5, 0.7426], ["Au", "1b", 0.5, 0.5, 0], ["Au", "1d", 0, 0, 0.5], ["Zn", "1c", 0.5, 0.5, 0.5]], "relaxed_in": "r²SCAN", "starting_structure": "a calculated one from the Open Quantum Materials Database"}, "ground_state": {"method": "r²SCAN", "program": "dft", "energy_above_hull_meV_per_atom": 49, "magnetic_order": "none"}, "notes_on_the_results": {"notes": ["The free electrons' plasma energy is 4.13 eV (4.3 across c and 3.7 along c). The plasmon is given for light polarised across c, where the crystal conducts best. That polarisation's ε₁ first rises through zero at 0.57 eV, but with an ε₂ of 49 that is too damped to count as a plasmon. The lowest zero that is sharp, or has little loss, is the plasmon at 12.25 eV.", "Up to 8 eV, the mean ε₂ of the transitions between bands has local peaks of 62 at 0.8 eV and 13 at 3.5 eV. For light polarised across c, the ε₂ of the transitions between bands is already over 1 at 0.3 eV, the lowest energy that is looked at, so no onset is given. A clear window, in which it stays under 1 just above the plasmon, is looked for only where the plasmon lies under 5 eV.", "The absorption of a small sphere of it in water has no strong, clear peak between 0.5 and 5 eV, but rises to 58 μm² per μm³ by 5 eV. The sphere's plasmon needs ε₁ near −3.5 and a small ε₂.", "From 2.32 eV to 2.42 eV, ε₁ is negative for one polarisation and positive for another. But to count as hyperbolic it has to be larger in size than ε₂ in both, and no such range is 0.05 eV wide. Within that stretch it comes nearest at 2.36 eV, where ε is 0.40 + 9.0i across c and −0.46 + 10i along c."]}, "run_times": {"this_property": ["r²SCAN single point with independent-particle optics (8 atoms, 392 k-points, 196-point k-mesh for the optics, 107 bands, k·p interpolation between the k-points): 55 s on 4 vCPUs (AMD EPYC)."]}}